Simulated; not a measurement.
{"formula": "Mg2Pt3O8", "space_group": "C2/m", "property": "point defect", "of": {"defect": "Mg vacancy"}, "method": {"name": "r²SCAN supercell at one k-point, searched from several starting structures in PBEsol, corrected for its size, and set against HSE06's band edges", "program": "VASP 6.6.1, with our DFT code for the band edges and the permittivity, and pydefect 0.10.1 for the correction"}, "notes": ["Charges from +2 to −2 were calculated, in a supercell of 78 atoms whose images lie 9.6 Å apart. There, at one mean-value k-point, away from Γ, VASP relaxed 31 defect structures with PBEsol, and then, with r²SCAN, the best at each charge that the defect held. A relaxation stops, often at its first step in the second functional, once it is predicted to gain under 4 meV more in the first or 8 meV in the second, and that gain is counted. One that runs out of steps may have up to 50 meV left. The size correction (after Kumagai and Oba) uses a static permittivity of 7.3 to 10.3 by axis.", "At a charge of 0 or above, the vacancy's holes can bond the anions around it in many ways. So further starting structures brought those anions together, or moved one towards the empty site. The most promising new structures, if any, were also relaxed in r²SCAN, and count where it finds them clearly lower. A still lower one isn't ruled out.", "The remaining notes are on the crystal's structure and ground state.", "In our tests on compounds of Rh, Ir, Pd, Pt or Au with oxygen or a halogen, the gap in r²SCAN was typically 30 to 50% narrower than HSE06's, which may itself be too wide."], "caution": "Some of these results are doubtful; see the notes after them.", "structure": {"cell": {"a": 9.634, "b": 6.03, "c": 5.297, "beta": 100.75}, "sites": [["Mg", "4i", 0.2976, 0, 0.9202], ["Pt", "2a", 0, 0, 0], ["Pt", "4h", 0, 0.2516, 0.5], ["O", "4i", 0.1046, 0, 0.3645], ["O", "4i", 0.3961, 0, 0.6274], ["O", "8j", 0.1224, 0.2276, 0.8574]], "relaxed_in": "r²SCAN", "starting_structure": "a calculated one from the Alexandria database"}, "values": {"host_band_gap_eV": 3.04, "stable_charges": [0, -1, -2], "further_charges_may_be_stable": true, "transition_levels": [{"charges": "0/-1", "above_valence_band_eV": null, "below_conduction_band_eV": null}, {"charges": "-1/-2", "above_valence_band_eV": 1.6, "below_conduction_band_eV": 1.44}], "formation_energy_with_fermi_level_at_valence_band_top_eV": {"0": null, "-1": 2.87, "-2": 4.47}, "formation_energy_with_fermi_level_in_mid_gap_eV": 1.35, "growth_for_these_energies": {"chemical_potentials_from_elements_at_0_K_eV": {"Mg": -5.71}, "in_equilibrium_with": ["the phases into which the crystal would decompose, in its place", "solid PtO₂ from the Materials Project", "solid Mg₂PtO₄ (structure by analogy)", "solid MgPt₃O₆ from the Materials Project"]}, "unpaired_electrons": {"-1": 1, "-2": 0}}, "ground_state": {"method": "r²SCAN", "program": "our DFT code", "energy_above_hull_meV_per_atom": 35, "magnetic_order": "none"}, "notes_on_the_results": {"notes": ["Aligned by the mean electrostatic potential, HSE06's valence-band top lies 0.91 eV below r²SCAN's, and its conduction-band bottom 0.44 eV above r²SCAN's, whose gap is 1.69 eV with the supercell's settings. These values leave out spin–orbit coupling, which widens the ground state's gap by 0.04 eV. Unless it is said below, a deep level stays put while those edges move, so its depth changes by that edge's shift.", "The level (0/−1) isn't given: a further hole may well be held like the one before it, but this method can't show how deeply. It isn't known whether the defect can turn positive.", "At a charge of −2, its 5 nearest O (at first 1.96 to 2.15 Å away) move about 0.1 Å outwards. At a charge of −1, with one unpaired electron and 32% of the atoms' spin on one O, its 5 nearest O (at first 1.96 to 2.15 Å away) move about 0.1 Å outwards.", "By these energies the crystal can't form from O₂ at 1000 K and 1 bar (−1.10 eV for O), so, of the growths that its competing phases allow, the one that needs the least of that gas is taken, whether or not it is the best. These energies put the crystal 35 meV per atom above its competing phases of other formulas, so it is taken as level with them, which narrows the chemical potentials' range or fixes them.", "The following capture's numbers are only for information, and aren't settled, since its level may in truth be shallow. At a charge of −2 the defect can capture a hole from the valence-band top, which frees 1.60 eV. The atoms then move, by 0.8 amu^½ Å in mass-weighted distance, and give 0.18 eV to phonons, so the emission peaks at 1.43 eV. Of that relaxation, 0.12 eV is the correction for the cell's size, mostly for the ions' polarisation beyond it. The motion and its forces are only those within the cell. They relax too little within the cell for the phonons' energy to be told from noise, but by a classical estimate the band is 0.22 eV wide at half its height at 300 K. As it came, that energy is 56 meV, for a Huang–Rhys factor of 3.2, which is only for information. The two states' parabolas cross 2.9 eV up, which is the classical barrier to capture without light. Any error in HSE06's gap passes into these energies.", "These further numbers aren't settled. By r²SCAN's own states, at +2, +1, 0, −1 and −2, (0/−1) lies 0.92 eV inside the valence band. A carrier in a wide orbital is counted from its band edge there, and moves with it from r²SCAN to HSE06. The energy of so spread a hole depends on the cell. At its one k-point, the perfect crystal's highest filled level lies 0.15 eV below the valence-band top.", "These numbers aren't settled, and are only for information. With the Fermi level at the valence-band top, the formation energy came out at 5.33 eV at a charge of +1 and 2.62 eV or less at 0. A bound isn't a run's energy, but that of the next charge with a weakly bound carrier added.", "With the Fermi level at the valence-band top, the formation energy is 6.30 eV at a charge of +2. By these runs that charge is never stable, and in a larger cell the defect may not keep it.", "With the Fermi level less than 0.80 eV below the conduction-band bottom its energy is below zero, so it would form until it had pushed the Fermi level back.", "The depth of the level (−1/−2) is nearly all the valence-band top's move to HSE06's and the size correction, so it may in truth be shallow. In such a compound of Pt, HSE06's gap may be too wide as well as too narrow, and the levels' depths err with it. The edges' error also passes into the formation energies of charged states, and of those with a shallow or localised carrier.", "The remaining notes are on the crystal's structure and ground state.", "Another structure of this formula, one built by analogy with a form of Ca₂Pt₃O₈, in space group R-3m, lies 8 meV per atom below the crystal."], "on_the_method": {"known_error": "This sort of defect wasn't checked systematically, but donors' levels deeper than 0.1 eV were 0.4 eV from measured ones on average, and anion vacancies' 0.6 eV; formation energies were 0.5 eV off for Schottky and Frenkel pairs, nearly all in halides, and a like calculation of neutral oxygen vacancies was 0.8 eV off."}}, "run_times": {"this_property": ["Our DFT code, r²SCAN single point (13 atoms, 72 k-points): 11 s on 4 vCPUs (Intel Xeon).", "Our DFT code, HSE06 single point with band energies (13 atoms, 75 k-points, bands at 6 k-points): 98 s on 16 vCPUs (Intel Xeon).", "Our DFT code, r²SCAN single point with band energies (13 atoms, 135 k-points, bands at 4 k-points): 14 s on 4 vCPUs (Intel Xeon).", "Our DFT code, r²SCAN DFPT Γ-point phonons, permittivity and Born charges with their ground state (13 atoms, 5×5×5 k-mesh, further k-points of its own for the field's response): 51 s on 16 vCPUs (AMD EPYC).", "pydefect, finite-size charge corrections, 32 runs: 1 to 3 s each on 4 vCPUs, summing to 70 s.", "Its runs, timed or not, include those on the perfect crystal, and any on an element, but not those behind its hull of competing phases."]}}